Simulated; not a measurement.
{"formula": "RbKMnCl6", "space_group": "P312", "property": "orbital make-up of the electronic states", "method": {"name": "r²SCAN+U+rVV10 (U = 1.7 eV on Mn), with Löwdin's projections of the states", "program": "our DFT code", "known_error": "In our tests on eleven compounds of Cr to Ni, VASP's U, which acts on other orbitals than our DFT code's, gave the d states 1 to 9 points more of the valence edge, in one made the lowest empty state another band's, and moved the d states' centre up by up to 0.4 eV and the anion's p down by up to 0.6 in the five where those were compared, while another choice of orbitals often changes a share by 10 to 60% of itself."}, "notes": ["Our DFT code projects the states on free atoms' orbitals, made orthogonal by Löwdin's method, and our own script averages over energy, so counts and shares are approximate.", "A shell's centre is the mean energy of the middle 80% of its filled states, over all its element's atoms, and its marks are the means around their 10% and 90% points. Its count includes its share of the bonds, so a formally empty shell has one too.", "Energies are from the valence-band top, and states are counted down to −12 eV, or −17 for Rb 4p, K 3p and Cl 3p. A shell may have gaps between its marks, so its centre is a mean and needn't be a level. Weight in a distant band can pull a mark far out, and the centre too.", "The U lowers the filled states of the shell that it acts on and raises the empty ones, so these figures depend on its size.", "The shares of the highest filled and the lowest empty state are means over any states that are degenerate with them. Those within 0.3 eV can differ, since a flatter band nearby can outweigh that state.", "The rest of the states lies in shells that aren't named, such as most elements' outer s, or in no orbital, as between the atoms. Most metals' empty p shells aren't projected on, so their neighbours' counts and shares take in part of that weight.", "These states are calculated without spin–orbit coupling, which would split Rb 4p.", "The remaining notes are on the crystal's structure and ground state.", "In our tests on five chlorides and bromides, the gap in r²SCAN with a U was up to 1.5 eV too narrow.", "r²SCAN+U+rVV10 can choose the wrong magnetic order, or give one to a crystal that really has none."], "caution": "The crystal's structure or ground state is in some doubt; see the notes after the results.", "structure": {"cell": {"a": 7.269, "c": 6.187}, "sites": [["Rb", "1a", 0, 0, 0], ["K", "1d", "1/3", "2/3", 0.5], ["Mn", "1f", "2/3", "1/3", 0.5], ["Cl", "6l", 0.4107, 0.0766, 0.7161]], "relaxed_in": "r²SCAN+U+rVV10 (U = 1.7 eV on Mn)", "starting_structure": "a calculated one from the Alexandria database"}, "values": {"filled_shells": {"Rb 4p": {"electrons_per_atom": 6.0, "centre_eV": -8.76, "lower_mark_eV": -8.8, "upper_mark_eV": -8.7}, "K 3p": {"electrons_per_atom": 6.0, "centre_eV": -11.11, "lower_mark_eV": -11.2, "upper_mark_eV": -11.0}, "Mn 3d": {"electrons_per_atom": 5.0, "centre_eV": -3.79, "lower_mark_eV": -4.4, "upper_mark_eV": -1.8}, "Cl 3p": {"electrons_per_atom": 5.5, "centre_eV": -1.3, "lower_mark_eV": -3.1, "upper_mark_eV": -0.1}}, "shares_within_0.3_eV_of_the_valence_band_top_percent": {"Cl 3p": 99, "the rest": 1}, "shares_within_0.3_eV_of_the_conduction_band_bottom_percent": {"Cl 3p": 60, "Mn 3d": 36, "the rest": 4}, "shares_of_the_highest_filled_state_percent": {"Cl 3p": 99, "the rest": 1}, "shares_of_the_lowest_empty_state_percent": {"Cl 3p": 58, "Mn 3d": 37, "the rest": 6}, "other_spins_edge_below_the_valence_band_top_eV": 0.01, "other_spins_edge_above_the_conduction_band_bottom_eV": 1.75, "top_and_bottom_have_opposite_spins": true}, "ground_state": {"method": "r²SCAN+U+rVV10", "program": "our DFT code", "energy_above_hull_meV_per_atom": 128, "magnetic_order": "ferromagnetic", "kind_of_order_is_decided_in_this_method": false}, "notes_on_the_results": {"notes": ["The highest energy at which Rb 4p holds most of the states is −8.69 eV, and the next band begins 4.25 eV above that. The highest energy at which K 3p holds most of the states is −11.04 eV, and the next band begins 2.25 eV above that.", "The remaining notes are on the crystal's structure and ground state.", "The magnetic order is undecided, since the lowest states are too close to rank with confidence.", "The gap depends on the order: in r²SCAN+U+rVV10 and on the same k-points, another state, with opposed spins and no net moment, has a gap that is 0.06 eV wider."]}, "run_times": {"this_property": ["Our DFT code, r²SCAN+U+rVV10 single point with density of states (9 atoms, 4×4×4 k-mesh, 9×9×9 k-mesh for the density of states, spin-polarised): 53 s on 16 vCPUs (Intel Xeon)."]}}